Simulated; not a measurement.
{"formula": "TaNb6Rh2", "space_group": "C2/m", "property": "Bader charges", "method": {"name": "r²SCAN, with Bader's analysis of the density", "program": "our DFT code", "known_error": "In our tests on over 100 crystals, our DFT code's and VASP's mean charges of an element differed by 0.01 e in the median, and by about 0.3 e at most, in perchlorates, where our DFT code's match a calculation with all the electrons."}, "notes": ["Sites are numbered by element in the order of the structure's list, and are given only where an element's atoms differ by 0.05 e or more.", "A Bader charge is not an oxidation state: in a salt it's usually smaller, and in an alloy it also counts how the atoms share the space.", "Our own script averages the atoms' charges, and gives any maximum of the density on a bond between two like atoms of a non-metal or metalloid to those atoms.", "Electrons between the atoms, as in an electride, count as an atom's unless the density has a maximum there.", "The values leave out spin–orbit coupling."], "structure": {"cell": {"a": 10.147, "b": 3.319, "c": 9.608, "beta": 108.81}, "sites": [["Ta", "2a", 0, 0, 0], ["Nb", "4i", 0.0032, 0, 0.67], ["Nb", "4i", 0.3307, 0, 0.1104], ["Nb", "4i", 0.332, 0, 0.4451], ["Rh", "4i", 0.3371, 0, 0.7818]], "relaxed_in": "r²SCAN", "starting_structure": "a calculated one from the Alexandria database"}, "values": {"mean_charges_e": {"Ta": 0.57, "Nb": 0.37, "Rh": -1.4}, "charges_of_unlike_sites_e": {"Nb1": 0.37, "Nb2": 0.42, "Nb3": 0.33}, "mean_basin_volumes_Å3": {"Ta": 16.2, "Nb": 16.2, "Rh": 20.0}}, "ground_state": {"method": "r²SCAN", "program": "our DFT code", "energy_above_hull_meV_per_atom": 63, "magnetic_order": "none"}, "run_times": {"this_property": ["Our DFT code, r²SCAN single point with Bader charges (9 atoms, 576 k-points): 20 s on 16 vCPUs (AMD EPYC)."]}}